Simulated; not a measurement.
{"formula": "Ra2ThS6", "space_group": "P4_2/nmc", "property": "relaxed structure and formation energy", "method": {"name": "r²SCAN+rVV10", "program": "our DFT code", "known_error": "On compounds with a large volume per atom in our tests, it missed measured formation enthalpies by 0.06 eV per atom and volumes by 1.7% on average."}, "notes": ["A learned potential took the relaxation's first steps, and DFT finished it. No distortion of lower symmetry was looked for, except any that an order of spins or orbitals brings, so the crystal may be unstable against one.", "The values with spin–orbit coupling rest on a further run, with no atom moved. All the others leave it out. In our tests on ThN and ThTe, the coupling raised the formation energy by 0.01 eV per atom in our DFT code, but by 0.06 and 0.03 in VASP.", "The hull is built from a list of measured and predicted phases of these elements, in the same method. Most of those were relaxed by a learned potential and then loosely by DFT, which in a few left the potential's cell as it was.", "In our tests the cohesive energies of Th to Cm missed by up to 1 eV per atom.", "A label such as S1 counts that element's sites, in the structure's order.", "The formation energy is relative to bcc Ra, fcc Th and orthorhombic S₈.", "Our list of phases has no other structure of this formula, so none was compared.", "Nearly all the compounds of Ra from which the hull is built are copies of like elements' compounds, so a missing competing phase is likelier than usual.", "The gap in r²SCAN+rVV10 is typically 20 to 30% too narrow, by our tests."], "structure": {"origin_choice": 2, "cell": {"a": 5.577, "c": 16.223}, "sites": [["Ra", "4c", 0.75, 0.25, 0.1141], ["Th", "2a", 0.75, 0.25, 0.75], ["S", "4d", 0.25, 0.25, 0.2267], ["S", "8g", 0.25, 0.5629, 0.4164]], "relaxed_in": "r²SCAN+rVV10", "before_relaxation": {"source": "a guess, made by putting other elements into another crystal's structure, with its cell estimated from like compounds, by learned potentials and a fit to DFT's volumes", "space_group": "P4_2/nmc", "origin_choice": 2, "cell": {"a": 5.581, "c": 16.277}, "sites": [["Ra", "4c", 0.75, 0.25, 0.1126], ["Th", "2a", 0.75, 0.25, 0.75], ["S", "4d", 0.25, 0.25, 0.2264], ["S", "8g", 0.25, 0.5641, 0.4137]]}}, "values": {"formation_energy_eV_per_atom": -1.903, "energy_above_hull_meV_per_atom": 0, "cohesive_energy_eV_per_atom": 5.03, "band_gap_eV": 1.66, "gap_is_direct": false, "least_direct_gap_eV": 1.69, "density_g_per_cm3": 5.77, "volume_Å3_per_atom": 28.04, "magnetic_order": "none", "formation_energy_with_spin_orbit_eV_per_atom": -1.9, "band_gap_with_spin_orbit_eV": 1.66, "least_direct_gap_with_spin_orbit_eV": 1.69, "dimensions_of_bonding": 3, "is_polar": false, "nearest_neighbours_Å": {"S–S": 2.09, "Th–S": 2.81, "Ra–S": 3.33}, "neighbours": {"Ra": "10 S (6 at 3.33, 2 at 3.37 and 2 at 3.80 Å)", "Th": "8 S (4 at 2.81 and 4 at 2.89 Å)", "S1": "2 Th at 2.81 Å (165° apart) and 4 Ra (2 at 3.33 and 2 at 3.80 Å)", "S2": "1 S at 2.09 Å, 1 Th at 2.89 Å and 3 Ra (2 at 3.33 and 1 at 3.37 Å)"}, "lowest_mixture_of_other_formulas": [{"formula": "Ra3ThS7", "space_group": "Imm2", "share_of_atoms": 0.407, "formation_energy_eV_per_atom": -1.963, "structure_is_by_analogy": true}, {"formula": "RaS3", "space_group": "P-42_1m", "share_of_atoms": 0.296, "formation_energy_eV_per_atom": -1.265, "structure_is_by_analogy": true}, {"formula": "RaTh2S5", "space_group": "P2_1/c", "share_of_atoms": 0.296, "formation_energy_eV_per_atom": -2.387, "structure_is_by_analogy": true}], "energy_above_that_mixture_meV_per_atom": -21}, "notes_on_the_results": {"notes": ["Through its 10 S, Ra shares faces with 3 Ra and 4 Th, edges with 4 Ra and 1 Th, and corners with 6 Ra. Through its 8 S, Th shares faces with 8 Ra, edges with 2 Ra, and corners with 4 Th.", "The relaxed crystal is itself among the listed phases, one built by analogy with a form of Ba₂ThS₆.", "Radium and thorium have no stable isotopes, so this crystal is radioactive.", "No moments survive from a start with parallel spins.", "The band gap is indirect, from a point near k = (0.42, 0, 0.33) to X. At their nearest, the two edges' k-points lie 0.16 Å⁻¹ apart. The least direct gap lies at a point near k = (0.48, 0, 0.42). Here k is in the reciprocal axes of the conventional cell."]}, "run_times": {"relaxation_and_ground_state": ["The learned potential PET-MAD, first guess at the structure, which DFT may not use (18 atoms): 12 s on 4 vCPUs (AMD EPYC).", "Our DFT code, r²SCAN+rVV10 single point, 3 runs (18 atoms): from 28 s (16 k-points) to 71 s (16 k-points, spin-polarised) on 4 vCPUs (Intel Xeon), summing to 2.4 min.", "Our DFT code, r²SCAN+rVV10 relaxation (18 atoms, 16 k-points, 8 steps): 3.2 min on 4 vCPUs (Intel Xeon).", "Our DFT code, r²SCAN+rVV10 single point with band energies, 3 runs (18 atoms, 16 k-points): from 9 s (bands at 18 k-points) to 18 s (bands at 25 k-points) on 16 vCPUs, summing to 43 s.", "Our DFT code, r²SCAN+rVV10+SOC single point with band energies (18 atoms, 16 k-points, bands at 12 k-points): 68 s on 16 vCPUs (AMD EPYC).", "Together these used 53 vCPU-minutes."]}}